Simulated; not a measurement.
{"formula": "CoBr2", "space_group": "P-3m1", "property": "the electronic and static permittivities, Born charges and optical vibrations at Γ", "method": {"name": "the dielectric response, starting from the crystal as relaxed in PBE+D3", "program": "our DFT code", "run_in": "PBE+D3", "as_run": ["Our DFT code calculated the response to a field and the vibrations at Γ by perturbation theory in PBE+D3, for the relaxed crystal, in its magnetic order."], "by_quantity": ["birefringence: PBE+D3, of the electrons alone, at long wavelengths; in size", "refractive index: PBE+D3, of the electrons alone, at long wavelengths"], "in_general": "Perturbation theory gives the electronic permittivity and, except in most magnets, the Born charges. Where it can't take the ground state's functional, another stands in. Harmonic vibrations give the ions' part. Against measurements, r²SCAN's electronic permittivity was typically 5% off (HSE06's 2%), at worst 31% high or 66% low, and the top frequency 3%. Across 120 crystals, r²SCAN's static permittivity was typically 4% off below 20, and 21% above. Our DFT code gives the electrons' response and force constants. A repeat uses VASP. Our own scripts take slopes where runs give only forces or Berry phases, impose symmetry and sum rules, find the modes, and apply Gonze and Lee's formulas.", "caveats": ["In our tests r²SCAN's ε∞ was 7% above measurement in GaAs, but 29% in Cu₂O, whose band edge has d states."]}, "notes": ["Our DFT code calculated the response to a field and the vibrations at Γ by perturbation theory in PBE+D3, for the relaxed crystal, in its magnetic order."], "caution": "Some of these results are doubtful; see the notes after them.", "structure": {"cell": {"a": 3.694, "c": 6.008}, "sites": [["Co", "1a", 0, 0, 0], ["Br", "2d", "1/3", "2/3", 0.2383]], "relaxed_in": "PBE+D3", "starting_structure": "a calculated one from the Materials Project"}, "values": {"electronic_permittivity": 8.89, "static_permittivity": 10.8, "refractive_index": 2.982, "birefringence": 0.953, "lowest_optical_vibration_at_Γ_in_cm⁻¹": 99, "highest_vibration_at_Γ_without_the_longitudinal_shift_in_cm⁻¹": 185, "highest_vibration_at_Γ_with_the_longitudinal_shift_in_cm⁻¹": 196}, "notes_on_the_results": {"notes": ["Electronic permittivity ε∞, with the ions held: 10.66 in the plane of a and b and 5.35 along c, with a mean of 8.89. Well below the gap and above the vibrations, the mean gives a refractive index of 2.982, and the birefringence is 0.953, with the lower index for a field along c. In PBE+D3, whose gaps are usually too narrow, the least direct gap is only 0.35 eV, so the index and the figures that follow from it may be too large. In our tests r²SCAN's ε∞ was 7% above measurement in GaAs, but 29% in Cu₂O, whose band edge has d states.", "Born charges in e, as means over directions: Co +1.85 (principal values +1.17, +2.20 and +2.20), Br −0.93 (principal values −1.10, −1.10 and −0.58).", "Static permittivity, with the ions free and the cell held: 13.3 in the plane of a and b and 5.98 along c, with a mean of 10.8. Of the 1.95 that the ions add to the mean, 1.73 comes from the vibration at 173 cm⁻¹ (kinetic energy 73% Co and 27% Br) and 0.21 from that at 185 cm⁻¹ (73% Co and 27% Br). The polar vibrations' mean frequency, weighted by what each adds and taken over inverse squares, is 174 cm⁻¹.", "Optical vibrations at Γ, without the longitudinal shift, in cm⁻¹: 99 (×2), 161, 173* (×2), 185*. Those marked * are infrared-active. The lowest one's kinetic energy is 100% Br, and the highest one's 73% Co and 27% Br. With the field that a long polar wave brings, the highest frequency in any direction is 196 cm⁻¹."], "on_the_method": {"caveats": ["In PBE+D3, whose gaps are usually too narrow, the least direct gap is only 0.35 eV, so the index and the figures that follow from it may be too large.", "D3's coefficients change steeply with this crystal's size, which may have given it a false cell, energy, modulus or magnetic order."]}}, "run_times": {"this_calculation": ["Our DFT code, PBE+D3 DFPT Γ-point phonons, permittivity and Born charges with their ground state (6 atoms, 300 k-points, 400-point k-mesh for the field's response in a reduced basis, spin-polarised): 5.1 min on 16 vCPUs (Intel Xeon)."]}}